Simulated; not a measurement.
{"formula": "WO3", "space_group": "P6_3cm", "property": "second-order optical susceptibility", "method": {"name": "r²SCAN perturbation theory to third order, for the electrons at low frequency with the ions held", "program": "The DFT code, with our own scripts for the figures over directions", "known_error": "In our tests on 17 crystals with gaps over 1.5 eV in r²SCAN, a main entry was typically 15% from the one measured with infrared light and at worst 3 times it, in NaNO₂, and small entries were far rougher."}, "notes": ["The response has local fields but no excitons, and keeps r²SCAN's own gap, which is about 2.4 eV on its k-mesh, though a mesh can miss the band edges.", "d is half of χ⁽²⁾, in Voigt's notation with x along a and z along c. Symmetry, and Kleinman's at low frequency, gives the entries that aren't listed, and all change sign in the inverted crystal.", "A powder's d is Kurtz and Perry's root mean square over orientations, which ignores phase matching. The largest d is a size, without its sign.", "The values leave out spin–orbit coupling.", "The remaining notes are on the crystal's structure and ground state.", "The gap in r²SCAN is typically 20 to 30% too narrow, by our tests.", "With spin–orbit coupling a gap in r²SCAN is usually too narrow, so it needn't be nearer the real one than the gap without."], "caution": "Some of these results are doubtful; see the notes after them.", "values": {"powder_d_pm_per_V": 12.6, "largest_d_with_pump_and_harmonic_polarised_alike_pm_per_V": 28.0, "light_polarised_for_that_d": "along c", "d_pm_per_V": {"d33": -28.0, "d31": -1.96}, "refractive_indices_for_light_polarised": {"across c": 2.197, "along c": 2.137}, "miller_ratio_pm_per_V": 0.242}, "measured": ["Measured on WO3 (P21/c): refractive index 2.5 (single crystal, 298 K, mean of principal indices, modified Chaulnes method)."], "structure": {"cell": {"a": 7.385, "c": 7.674}, "sites": [["W", "6c", 0.471, 0, 0], ["O", "6c", 0.4969, 0, 0.2303], ["O", "12d", 0.2086, 0.4253, 0.4775]], "relaxed_in": "r²SCAN", "starting_structure": "a calculated one from the Materials Project"}, "ground_state": {"method": "r²SCAN", "program": "dft", "energy_above_hull_meV_per_atom": 11, "magnetic_order": "none"}, "notes_on_the_results": {"notes": ["Miller's ratio is the powder's d over the cube of the mean linear susceptibility. The run bounds its own numerical error at 0.01 pm/V in an entry of d.", "A vibration at Γ is imaginary, at 35i cm⁻¹, so in r²SCAN the crystal would distort, unless zero-point motion or heat holds it. The values are for the structure as it stands.", "The remaining notes are on the crystal's structure and ground state.", "The crystal lies 11 meV per atom above another structure of this formula, a measured one (COD 2106293) in space group P-1."]}, "run_times": {"this_property": ["r²SCAN DFPT Raman tensors and χ⁽²⁾ with their ground state (24 atoms, 3×3×3 k-mesh, 4×4×4 k-mesh for the density and further k-points of its own for the field's response): 5.6 min on 16 vCPUs (Intel Xeon)."]}}